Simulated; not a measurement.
{"formula": "MnF2", "space_group": "P4_2/mnm", "property": "a structure, formation energy and energy above competing phases from up to four learned potentials", "method": {"name": "a look by learned potentials, starting from the crystal as relaxed in r²SCAN+U (U = 1.7 eV on Mn)", "program": "UPET 0.3.1; MACE 0.3.16; ASE 3.30", "run_in": "the learned potential PET-OMATPES", "as_run": ["Learned potentials relaxed the crystal again, with its symmetry kept, so the structure and all values here come from their relaxations and not from DFT's. They give no moments and no gap. This is PET-OMATPES's structure."], "in_general": "Up to four learned potentials, and not DFT, relax the crystal, its elements and its likeliest competing phases: PET-MAD 1.6 and PET-OMATPES, which learned r²SCAN, and PET-OMat and MACE-MPA-0, which learned PBE. The first that suits it gives the values. None has dispersion or tells magnetic orders apart. For nine in ten dense, nonmagnetic crystals, volume was within 1% of r²SCAN's, and energy above competing phases within 25 meV per atom. ASE relaxes each structure, and our own scripts compare their energies. A gas is taken as a solid, with a fixed correction to r²SCAN's gas in the potentials that learned that functional."}, "notes": ["potential | learned from | space group | volume (Å³ per atom) | formation energy (eV per atom) | height above the lowest mixture (meV per atom) | height above the formula's lowest other listed structure (meV per atom)", "PET-OMATPES learned plain r²SCAN, with no Hubbard U and no fitted references, so its energies aren't on the scale of a ground state in r²SCAN+U.", "Fixed settings of the potentials' relaxations of a crystal and its competing phases, unless a run says otherwise: BFGS moves the atoms and the cell together, in steps of up to 0.15 Å, until the forces are under 0.003 eV/Å or ten energies in a row lie within 0.04 meV per atom. It stops after 300 steps, or fewer in a cell of over 20 atoms, and has then settled only if its energy moved by under 2 meV per atom in the last fifth of those steps."], "caution": "Some of these results are doubtful; see the notes after them.", "values": {"volume_in_a_learned_potential_at_its_own_relaxed_structure_in_Å³_per_atom": 13.06, "formation_energy_in_a_learned_potential_at_its_own_relaxed_structures_in_eV_per_atom": -2.939, "energy_above_competing_phases_in_a_learned_potential_at_its_own_relaxed_structures_in_meV_per_atom": -161}, "structure": {"cell": {"a": 4.887, "c": 3.319}, "sites": [["Mn", "2a", 0, 0, 0], ["F", "4f", 0.3051, 0.3051, 0]], "relaxed_in": "r²SCAN+U (U = 1.7 eV on Mn)", "starting_structure": "a measured one from the Crystallography Open Database"}, "notes_on_the_results": {"notes": ["Learned potentials relaxed the crystal again, with its symmetry kept, so the structure and all values here come from their relaxations and not from DFT's. They give no moments and no gap. This is PET-OMATPES's structure.", "Relaxed MnF₂: space group P4_2/mnm, 6 atoms in the primitive cell, 13.06 Å³ per atom, 3.94 g/cm³", "{\"group\": \"P4_2/mnm\", \"cell\": {\"a\": 4.867, \"c\": 3.308}, \"sites\": [[\"Mn\", \"2a\", 0, 0, 0], [\"F\", \"4f\", 0.3046, 0.3046, 0]]}", "Neighbours: Mn has 6 F (2 at 2.10 and 4 at 2.13 Å) [MnF₆ octahedron, angles 78 to 102°]. F has 3 Mn (1 at 2.10 and 2 at 2.13 Å). The shortest Mn–Mn distance is 3.31 Å.", "PET-OMATPES | r²SCAN | P4_2/mnm | 13.06 | −2.939 | −161 | 1", "PET-OMat | PBE | P4_2/mnm | 13.80 | not given | not given | −4", "MACE-MPA-0 | PBE | P4_2/mnm | 13.94 | not given | not given | −8", "Each potential's energies are on its own scale. It relaxed the elements too, and the listed phases that were likeliest to compete: 2 compounds of other formulas and 2 other structures of this formula. In PET-OMATPES the energy above these competing phases is −161 meV per atom, which is the height above the mixture. The crystal lies within 5 meV per atom of the lowest other listed structure in that potential, which counts as a tie.", "PET-MAD is left out, since it learned from calculations without spin. PET-OMat and MACE-MPA-0 learned the oxides and fluorides of Mn with a Hubbard U and the metal without, so those energies can't be compared. Given the above, the following numbers count as no result, and can be far off. PET-MAD gave a volume of 10.51 Å³ per atom, a formation energy of −1.974 eV per atom, a height of 72 meV per atom above the lowest mixture and a height of −4 meV per atom above the formula's lowest other listed structure. PET-OMat gave a formation energy of −2.102 eV per atom and a height of −156 meV per atom above the lowest mixture. MACE-MPA-0 gave a formation energy of −2.093 eV per atom and a height of −138 meV per atom above the lowest mixture.", "In PET-OMATPES and PET-MAD, the lowest mixture is 95% Mn₃F₇ (structure by analogy, space group C2/c, relaxed from C2) and 5% elemental Mn (space group I-43m), by atoms. In PET-OMat and MACE-MPA-0, it is 95% Mn₃F₇ (structure by analogy, space group C2) and 5% elemental Mn (space group I-43m), by atoms. In each potential, the formula's lowest other listed structure is MnF₂ (from the Materials Project, space group Pbcn).", "Relaxing the crystal took 9 steps in PET-OMATPES (from PET-OMat's result), 11 steps in PET-OMat and 11 steps in MACE-MPA-0."]}, "run_times": {"this_calculation": ["The learned potentials MACE-MPA-0, PET-MAD, PET-OMat and PET-OMATPES, relaxation in each, 9 runs: from 20 s (6 atoms) to 44 s (23 atoms) on 4 vCPUs, summing to 4.4 min."]}}